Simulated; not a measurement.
{"formula": "MgNi3Al9", "space_group": "C2/m", "property": "optical response and colour of a metal", "method": {"name": "r²SCAN", "program": "dft", "known_error": "In our tests on 21 metals, its reflectance near 633 nm missed the measured one by 4 percentage points in the median, but by 19 to 28 in copper, TiN and AuAl₂, and in an earlier test by 38 in VN."}, "notes": ["The spectrum is that of independent particles, without local fields or spin–orbit coupling. The free electrons' damping isn't calculated, but taken as 0.1 eV. The transitions between bands are smeared by 0.1 eV, and their lifetimes, which would smooth peaks and dips, are left out.", "A reflectance is a flat surface's at normal incidence, and the colour is that of its mirror reflection in daylight. They and ε are means over polarisations. The film is free-standing and has that mean ε, and the sunlight is AM1.5G. The sphere is far smaller than the wavelength, and a value for a range is a mean over photon energy.", "The lowest plasmon is taken as the first energy at which ε₁ rises through zero with an ε₂ under 2, or under 5 if that zero is sharp. The strongest peak of energy loss can lie far higher. Over 8 eV ε₁ often grazes zero, so the plasmon can be many eV wide, and another zero could have counted. Its energy hasn't been tested against measurement."], "values": {"unscreened_plasma_energy_of_free_electrons_eV": 4.29, "least_unscreened_plasma_energy_over_polarisations_eV": 4.17, "polarisation_of_plasmon_and_onset": "none, as they are those of the mean ε", "lowest_plasmon_eV": 16.89, "interband_onset_eV": null, "reflectance_percent": {"450 nm": 65, "550 nm": 65, "633 nm": 67, "650 nm": 67}, "permittivity_at_633_nm": {"ε1": -10, "ε2": 32}, "interband_ε2": {"0.5 eV": 111, "0.75 eV": 85, "1 eV": 60, "1.25 eV": 54, "1.5 eV": 41, "2 eV": 31, "3 eV": 18, "5 eV": 7.1}, "plasmonic_quality_−ε1/ε2_at_633_nm": 0.31, "colour_CIELAB": {"L*": 85, "a*": 0, "b*": 0, "C*": 0}, "sunlight_absorbed_by_an_opaque_piece_percent": 31, "daylight_through_a_10_nm_film_percent": 14, "width_of_hyperbolic_range_eV": 0.0, "absorption_of_a_small_sphere_in_water_um2_per_um3": {"400 to 700 nm": 10, "700 to 1350 nm": 3.1}, "mean_interband_ε2_from_800_to_2500_nm": 68}, "structure": {"cell": {"a": 5.017, "b": 12.315, "c": 6.562, "beta": 111.48}, "sites": [["Mg", "2a", 0, 0, 0], ["Ni", "2d", 0, 0.5, 0.5], ["Ni", "4e", 0.25, 0.25, 0], ["Al", "2c", 0, 0, 0.5], ["Al", "8j", 0.0961, 0.3883, 0.2129], ["Al", "8j", 0.1678, 0.1771, 0.3348]], "relaxed_in": "r²SCAN", "starting_structure": "a calculated one from the Alexandria database"}, "ground_state": {"method": "r²SCAN", "program": "dft", "energy_above_hull_meV_per_atom": 54, "magnetic_order": "none"}, "notes_on_the_results": {"notes": ["The free electrons' plasma energy is 4.29 eV (4.5 at 42° from a, 4.2 at 21° from c and 4.2 along b). With the transitions between bands, the lowest plasmon lies at 16.89 eV, where the mean ε₁ rises through zero and ε₂, with the free electrons' part, is 0.28.", "The mean ε₂ of the transitions between bands is already over 1 at 0.3 eV, the lowest energy that is looked at, so no onset is given. A clear window, in which it stays under 1 just above the plasmon, is looked for only where the plasmon lies under 5 eV.", "At 633 nm, by axis, ε is −16 + 35i along b, −11 + 36i at 49° from c and −2.6 + 27i at 27° from a. Depending on the polarisation, the reflectance runs from 60 to 71%, a contrast of 11 points.", "The absorption of a small sphere of it in water has no strong, clear peak between 0.5 and 5 eV, but rises to 53 μm² per μm³ by 5 eV. The sphere's plasmon needs ε₁ near −3.5 and a small ε₂.", "From 0.98 eV to 1.30 eV, ε₁ is negative for one polarisation and positive for another, and that is the widest of several such stretches. But to count as hyperbolic it has to be larger in size than ε₂ in both, and no such range is 0.05 eV wide. Within that stretch it comes nearest at 1.12 eV, where ε is −13 + 59i perpendicular to the ab plane and 4.3 + 46i along a."]}, "run_times": {"this_property": ["r²SCAN single point with independent-particle optics (13 atoms, 375 k-points, 119 bands, k·p interpolation between the k-points): 44 s on 16 vCPUs (AMD EPYC)."]}}